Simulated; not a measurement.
{"formula": "Pb4FeSb6S14", "space_group": "P2_1/c", "property": "a calculation that gave no result", "of": "the electronic and static permittivities, Born charges and optical vibrations at Γ", "method": {"name": "the dielectric response, starting from the crystal as relaxed in r²SCANh", "program": "our DFT code", "in_general": "Perturbation theory gives the electronic permittivity and, except in most magnets, the Born charges. Where it can't take the ground state's functional, another stands in. Harmonic vibrations give the ions' part. Against measurements, r²SCAN's electronic permittivity was typically 5% off (HSE06's 2%), at worst 31% high or 66% low, and the top frequency 3%. Across 120 crystals, r²SCAN's static permittivity was typically 4% off below 20, and 21% above. Our DFT code gives the electrons' response and force constants. A repeat uses VASP. Our own scripts take slopes where runs give only forces or Berry phases, impose symmetry and sum rules, find the modes, and apply Gonze and Lee's formulas."}, "notes": ["Its times may leave out other runs that it had begun."], "structure": {"cell": {"a": 4.09, "b": 19.407, "c": 15.763, "beta": 92}, "sites": [["Pb", "4e", 0.0402, 0.1384, 0.1808], ["Pb", "4e", 0.0697, 0.2435, 0.422], ["Fe", "2a", 0, 0, 0], ["Sb", "4e", 0.3608, 0.6613, 0.8747], ["Sb", "4e", 0.3598, 0.555, 0.1051], ["Sb", "4e", 0.3907, 0.0575, 0.8171], ["S", "4e", 0.0123, 0.6018, 0.584], ["S", "4e", 0.0272, 0.0088, 0.2843], ["S", "4e", 0.0539, 0.1061, 0.4975], ["S", "4e", 0.0997, 0.2023, 0.7161], ["S", "4e", 0.4141, 0.7309, 0.4535], ["S", "4e", 0.4402, 0.6615, 0.1865], ["S", "4e", 0.4724, 0.5451, 0.4053]], "relaxed_in": "r²SCANh", "starting_structure": "a measured one from the Crystallography Open Database"}, "notes_on_the_results": {"notes": ["It was stopped before it finished."]}, "run_times": {"this_calculation": ["Our DFT code, r²SCAN+rVV10 single point, 2 runs (50 atoms, spin-polarised): 31 s (8 k-points) and 3.2 min (48 k-points) on 16 vCPUs.", "Our DFT code, r²SCAN+rVV10 relaxation, 2 runs (50 atoms, spin-polarised): 2.1 min (16 k-points, 9 steps) and 3.3 min (40 k-points, 2 steps) on 16 vCPUs.", "Our DFT code, PBEsol+U single point, 3 runs (50 atoms, spin-polarised): from 22 s (8 k-points) to 3.4 min (40 k-points) on 16 vCPUs, summing to 5.1 min.", "Our DFT code, r²SCAN+rVV10 single point with band energies, 2 runs (50 atoms, 40 k-points, spin-polarised): 2.9 min (bands at 38 k-points) and 4.0 min (bands at 87 k-points) on 16 vCPUs (AMD EPYC).", "Our DFT code, PBEsol+U search for the lowest filling of the orbitals (50 atoms, 4 k-points, spin-polarised, light settings): 97 s on 16 vCPUs (Intel Xeon).", "Our DFT code, r²SCAN+rVV10 single point with Berry-phase polarisation, with its SCF unconverged, 63 runs (50 atoms, 54 k-points, spin-polarised): 30 min to 1.7 h each on 16 vCPUs, summing to 61 h.", "Our DFT code, r²SCAN+rVV10 single point with Berry-phase polarisation, 71 runs (50 atoms, 54 k-points, spin-polarised): 33 to 91 min each on 16 vCPUs, summing to 67 h.", "Our DFT code, r²SCAN+rVV10 single point with Berry-phase polarisation, 5 runs (50 atoms, 54 k-points, spin-polarised): 29 to 98 min each on 32 vCPUs, summing to 4.3 h.", "Our DFT code, PBEsol+U relaxation (50 atoms, 8 k-points, spin-polarised, 10 steps): 2.5 min on 16 vCPUs (Intel Xeon).", "Our DFT code, r²SCAN+rVV10 finite-difference Γ-point phonons with their ground state, with its SCF unconverged (50 atoms, 20 k-points, spin-polarised): 13 min on 16 vCPUs (AMD EPYC).", "Our DFT code, HSE06 single point (50 atoms, 8 k-points, spin-polarised): 9.8 min on 16 vCPUs (Intel Xeon).", "Our DFT code, r²SCAN+rVV10 finite-difference Γ-point phonons with their ground state (50 atoms, 20 k-points, spin-polarised): 18 h on 16 vCPUs (Intel Xeon).", "Our DFT code, PBEsol+U single point with band energies, 2 runs (50 atoms, 40 k-points, spin-polarised): 81 s (bands at 36 k-points) and 1.9 min (bands at 43 k-points) on 16 vCPUs.", "Together these used 2488 vCPU-hours."]}}